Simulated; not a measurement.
{"formula": "K3MgMn2Cl9", "space_group": "P-3m1", "property": "electric field gradients and quadrupole couplings", "method": {"name": "r²SCAN+U+rVV10 (U = 1.7 eV on Mn)", "program": "dft", "known_error": "In our tests on 74 crystals, none a known magnet or with a U, 83 quadrupole couplings lay typically 10% from the measured ones, but small ones can be far off, and in four salts with nearly degenerate d orbitals Fe's Mössbauer splittings were mostly 1.6 to 3 times too large."}, "notes": ["The gradients are for atoms at rest. Vzz is the tensor's principal value of largest size. A coupling is the size of eQVzz/h, for the isotope's tabulated quadrupole moment Q (Stone, IAEA, INDC(NDS)-0833, 2021). A site's number counts its element's sites in the structure's order.", "The gradients are those of the magnetic state, whose order, uneven filling of the orbitals or slight distortion can give a site a gradient or an asymmetry that the structure's symmetry forbids. Where it makes a site's atoms differ, the largest is given. An NQR line leaves out the hyperfine field of that order, which would split it.", "The remaining notes are on the crystal's structure and ground state.", "In our tests on five chlorides and bromides, the gap in r²SCAN with a U was up to 1.5 eV too narrow.", "r²SCAN+U+rVV10 can choose the wrong magnetic order, or give one to a crystal that really has none."], "structure": {"cell": {"a": 7.038, "c": 8.62}, "sites": [["K", "1a", 0, 0, 0], ["K", "2d", "1/3", "2/3", 0.3336], ["Mg", "1b", 0, 0, 0.5], ["Mn", "2d", "1/3", "2/3", 0.8319], ["Cl", "3e", 0.5, 0, 0], ["Cl", "6i", 0.1655, 0.8345, 0.6652]], "relaxed_in": "r²SCAN+U+rVV10 (U = 1.7 eV on Mn)", "starting_structure": "a calculated one from the Alexandria database"}, "values": {"sites": {"K1": {"Vzz_1e21_V_per_m2": -0.02, "asymmetry": 0.0, "isotope": "39K", "quadrupole_coupling_size_MHz": 0.029, "highest_NQR_line_MHz": 0.014}, "K2": {"Vzz_1e21_V_per_m2": 0.011, "asymmetry": 0.0, "isotope": "39K", "quadrupole_coupling_size_MHz": 0.016, "highest_NQR_line_MHz": 0.008}, "Mg": {"Vzz_1e21_V_per_m2": 0.012, "asymmetry": 0.0, "isotope": "25Mg", "quadrupole_coupling_size_MHz": 0.057, "highest_NQR_line_MHz": 0.017}, "Mn": {"Vzz_1e21_V_per_m2": -0.011, "asymmetry": 0.0, "isotope": "55Mn", "quadrupole_coupling_size_MHz": 0.086, "highest_NQR_line_MHz": 0.026}, "Cl1": {"Vzz_1e21_V_per_m2": 9.19, "asymmetry": 0.0, "Vzz_axis": "towards a neighbouring Mn", "isotope": "35Cl", "quadrupole_coupling_size_MHz": 18.1, "highest_NQR_line_MHz": 9.07}, "Cl2": {"Vzz_1e21_V_per_m2": 8.3, "asymmetry": 0.0, "Vzz_axis": "along its bonds to Mg and Mn", "isotope": "35Cl", "quadrupole_coupling_size_MHz": 16.4, "highest_NQR_line_MHz": 8.19}}}, "ground_state": {"method": "r²SCAN+U+rVV10", "program": "dft", "energy_above_hull_meV_per_atom": 29, "magnetic_order": "antiferromagnetic"}, "notes_on_the_results": {"notes": ["By Löwdin's projections, Cl1's p orbital along the axis of Vzz holds 1.81 electrons, and the two across it 1.95 each on average; Cl2's p orbital along the axis of Vzz holds 1.84 electrons, and the two across it 1.95 each on average. These counts move charge from anions to cations, so they compare only between sites with like neighbours, and to about 0.03 electron. In our tests an imbalance of under 0.2 electron followed the gradient poorly."]}, "run_times": {"this_property": ["r²SCAN+U+rVV10 single point with electric field gradients (15 atoms, 135 k-points, spin-polarised): 36 s on 16 vCPUs (Intel Xeon).", "r²SCAN+U+rVV10 single point (15 atoms, 135 k-points, spin-polarised): 53 s on 16 vCPUs (Intel Xeon).", "Together these used 24 vCPU-minutes."]}}